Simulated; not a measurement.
{"formula": "SnWO4", "space_group": "Pnna", "property": "core-level shift in X-ray photoemission", "of": {"line": "O 1s", "reference": "IrO₂, in space group 136"}, "method": {"name": "r²SCAN without spin–orbit coupling, with a core electron taken out of one atom in a supercell of 96 atoms, and the valence electrons relaxed (ΔSCF). Our own script subtracts the reference crystal's result", "program": "VASP 6.6.1, with our DFT code and pydefect 0.10.1 for a charged supercell's images", "known_error": "In our tests on 16 lines of oxides with a gap, 11 shifts were 0.4 to 1.5 eV above the measured ones, by 1.1 on average, and the others, which were Ti's and those of the narrow-gap Bi₂O₂Se, were up to 0.8 below them."}, "notes": ["The hole leaves the supercell charged. The screening part includes a correction of +0.29 eV for its periodic images, with the electrons' permittivity of 5.9 to 7.2 that our DFT code gives in r²SCAN.", "Counted from the valence band's top, as the known error's measurements of such crystals are too, a shift tells as much of that top as of the atom's charge. Counted from the Fermi level, as most spectra are, the line would lie higher by up to that top's real distance from the conduction band. The top is r²SCAN's, whose error differs between kinds of state, so a small shift between two crystals with unlike tops may be the functional's.", "The sites of O are numbered as the structure lists them, and a value without a site is the mean over its atoms.", "A positive shift is a higher binding energy than the reference's. The initial-state part is from the level's depth in the ground state, and the screening part is positive where the hole is screened less well than in the reference. Satellites, vibrations and surfaces are left out.", "The level's depth is from the crystal's own cell, and the screening part from two runs of the supercell with the same settings, with the hole and without. There the hole's atom is a species of its own, and the others may have softer PAW files.", "The reference was calculated at its measured structure.", "The remaining notes are on the crystal's structure and ground state.", "The gap in r²SCAN is typically 20 to 30% too narrow, by our tests."], "structure": {"cell": {"a": 5.629, "b": 11.713, "c": 5.018}, "sites": [["Sn", "4c", 0.25, 0, 0.2132], ["W", "4d", 0.6616, 0.25, 0.25], ["O", "8e", 0.0965, 0.1049, 0.8988], ["O", "8e", 0.1311, 0.7036, 0.999]], "relaxed_in": "r²SCAN", "starting_structure": "a measured one from the Crystallography Open Database"}, "values": {"binding_energy_from_the_valence_band_top_eV": 529.35, "binding_energy_shift_eV": -0.65, "initial_state_part_eV": -1.64, "screening_part_eV": 0.98, "binding_energy_from_the_valence_band_top_by_site_eV": {"O1": 529.09, "O2": 529.6}, "binding_energy_shift_by_site_eV": {"O1": -0.91, "O2": -0.4}, "initial_state_part_by_site_eV": {"O1": -1.87, "O2": -1.4}, "screening_part_by_site_eV": {"O1": 0.96, "O2": 1.01}, "counted_from": "the valence band's top", "reference_counted_from": "the Fermi level"}, "ground_state": {"method": "r²SCAN", "program": "our DFT code", "energy_above_hull_meV_per_atom": 2, "magnetic_order": "none"}, "run_times": {"this_property": ["Our DFT code, r²SCAN DFPT permittivity and Born charges with their ground state (24 atoms, 60 k-points, further k-points of its own for the field's response): 4.4 min on 16 vCPUs (AMD EPYC).", "pydefect, image-charge correction: 2 s on 4 vCPUs (AMD EPYC).", "Its runs, timed or not, include those on its reference."]}}